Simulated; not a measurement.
{"formula": "CuGeON", "space_group": "Pmc2_1", "property": "band gap under pressure", "method": {"name": "r²SCAN, from cells of slightly less and more volume with the shape and atoms relaxed, at 0 K", "program": "dft", "known_error": "In our tests of r²SCAN on nine mostly stiff crystals without moments, the gap's dE/d ln V was on average 1.0 eV from the measured one and its dE/dP 7 meV per GPa, though a soft crystal's error per GPa can be many times that."}, "notes": ["The remaining notes are on the crystal's structure and ground state.", "r²SCAN puts Cu's and Ag's filled d levels too high, so such a compound's gap is typically 0.6 to 1.1 eV too narrow, and can close."], "caution": "Some of these results are doubtful; see the notes after them.", "values": {"gap_slope_with_pressure_meV_per_GPa": 26.3, "gap_slope_with_log_volume_eV": -1.94, "least_direct_gap_slope_with_log_volume_eV": null, "hydrostatic_bulk_modulus_GPa": 73.6}, "structure": {"cell": {"a": 3.066, "b": 6.745, "c": 5.1}, "sites": [["Cu", "2a", 0, 0.0112, 0], ["Ge", "2b", 0.5, 0.3512, 0.3187], ["O", "2b", 0.5, 0.4207, 0.6531], ["N", "2a", 0, 0.2054, 0.2626]], "relaxed_in": "r²SCAN", "starting_structure": "a calculated one from the Open Quantum Materials Database"}, "ground_state": {"method": "r²SCAN", "program": "dft", "energy_above_hull_meV_per_atom": 102, "band_gap_eV": 1.17, "magnetic_order": "none"}, "notes_on_the_results": {"notes": ["With 2% less and more volume (steps of 0.02 in ln V), and the shape and atoms relaxed, the pressure changes by +1.50 and −1.44 GPa, which is a bulk modulus of 73.6 GPa. Each 1% of volume changes a by 0.22%, b by 0.16% and c by 0.62%.", "The r²SCAN gap changes by +36 meV when squeezed and by −41 meV when stretched, so dE/d ln V is −1.94 eV and dE/dP is 26.3 meV per GPa.", "The least direct gap changes by −111 meV when squeezed and by +24 meV when stretched. Those make no single slope. The squeezed side alone gives a dE/d ln V of 5.56 eV and the stretched side 1.22, and neither counts as a result."]}, "run_times": {"this_property": ["r²SCAN relaxation in a fixed cell, 8 runs (8 atoms, 360 k-points): from 8 s (2 steps) to 14 s (4 steps) on 16 vCPUs (AMD EPYC), summing to 91 s.", "r²SCAN single point with band energies, 3 runs (8 atoms, 96 k-points, bands at 68 k-points): 13 to 14 s each on 4 vCPUs (AMD EPYC), summing to 40 s.", "Together these used 27 vCPU-minutes."]}}